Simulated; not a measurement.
{"formula": "Mo3Rh4", "space_group": "Immm", "property": "electric field gradients and quadrupole couplings", "method": {"name": "r²SCAN", "program": "dft", "known_error": "In our tests on 74 crystals, 83 quadrupole couplings of various elements lay typically 10% from the measured ones, and within 25% four times in five, though small ones can be far off."}, "notes": ["The gradients are for atoms at rest. Vzz is the tensor's principal value of largest size. A coupling is the size of eQVzz/h, for the isotope's tabulated quadrupole moment Q (Stone, IAEA, INDC(NDS)-0833, 2021). A site's number counts its element's sites in the structure's order."], "caution": "Some of these results are doubtful; see the notes after them.", "values": {"sites": {"Mo1": {"Vzz_1e21_V_per_m2": 1.04, "asymmetry": 0.98, "isotope": "95Mo", "quadrupole_coupling_size_MHz": 0.554, "highest_NQR_line_MHz": 0.147}, "Mo2": {"Vzz_1e21_V_per_m2": 0.91, "asymmetry": 0.99, "isotope": "95Mo", "quadrupole_coupling_size_MHz": 0.485, "highest_NQR_line_MHz": 0.128}, "Rh1": {"Vzz_1e21_V_per_m2": 3.9, "asymmetry": 0.39}, "Rh2": {"Vzz_1e21_V_per_m2": -1.29, "asymmetry": 0.55}}}, "structure": {"cell": {"a": 2.728, "b": 3.856, "c": 19.171}, "sites": [["Mo", "2a", 0, 0, 0], ["Mo", "4i", 0, 0, 0.1447], ["Rh", "4i", 0, 0, 0.2881], ["Rh", "4i", 0, 0, 0.43]], "relaxed_in": "r²SCAN", "starting_structure": "a calculated one from the Alexandria database"}, "ground_state": {"method": "r²SCAN", "program": "dft", "energy_above_hull_meV_per_atom": 44, "magnetic_order": "none"}, "notes_on_the_results": {"notes": ["At Mo1, a coarser mesh of k-points changes the gradient by 16%.", "At Mo2, a coarser mesh of k-points changes the gradient by 5%.", "By Löwdin's projections, Mo1's d orbitals hold 5.22 electrons, and dxy + dx²−y² − (dxz + dyz)/2 − dz² is −0.04, with z along the axis of Vzz; Mo2's d orbitals hold 5.18 electrons, and dxy + dx²−y² − (dxz + dyz)/2 − dz² is −0.09, with z along the axis of Vzz. These counts move charge from anions to cations, so they compare only between sites with like neighbours, and to about 0.03 electron. A positive imbalance makes Vzz more positive, but uneven p orbitals, which aren't counted, often outweigh it.", "At Rh1 and Rh2, a coarser mesh of k-points may change the gradient by up to a quarter, or by 0.04 × 10²¹ V/m² where it is small.", "Where the asymmetry is near 1, Vzz's sign and axis say little."]}, "run_times": {"this_property": ["r²SCAN single point with electric field gradients, 2 runs (7 atoms): 10 s (2,352 k-points) and 21 s (4,320 k-points) on 16 vCPUs (AMD EPYC).", "r²SCAN single point (7 atoms, 1,280 k-points): 42 s on 4 vCPUs (Intel Xeon).", "Together these used 11 vCPU-minutes."]}}